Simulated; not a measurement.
{"formula": "K2Fe(SO4)2·2H2O", "space_group": "P-1", "property": "altermagnetism and spin splitting", "method": {"name": "r²SCAN+U (U = 2.5 eV on Fe)", "program": "dft", "known_error": "Its classing of a given order agreed with a second analysis for all 137 antiferromagnets in our tests, so it is as sure as the calculated order and structure."}, "notes": ["These values belong to the calculated collinear order, which may well not be the real one, and another order would have others.", "The remaining notes are on the crystal's structure and ground state.", "In our tests on oxides, the gap in r²SCAN with a U missed measured ones by 0.5 eV on average, and was about as often too wide as too narrow.", "r²SCAN+U can choose the wrong magnetic order, or give one to a crystal that really has none."], "structure": {"cell": {"a": 6.493, "b": 7.298, "c": 10.683, "alpha": 72.74, "beta": 73.56, "gamma": 69.41}, "sites": [["K", "2i", 0.2091, 0.2484, 0.1004], ["K", "2i", 0.2643, 0.7386, 0.4237], ["Fe", "2i", 0.2489, 0.0246, 0.7512], ["H", "2i", 0.1561, 0.4245, 0.712], ["H", "2i", 0.2748, 0.6498, 0.857], ["H", "2i", 0.352, 0.3288, 0.7945], ["H", "2i", 0.3656, 0.6774, 0.7023], ["S", "2i", 0.2523, 0.7763, 0.075], ["S", "2i", 0.2706, 0.2265, 0.4165], ["O", "2i", 0.0727, 0.3669, 0.3645], ["O", "2i", 0.0997, 0.8799, 0.184], ["O", "2i", 0.143, 0.6561, 0.0424], ["O", "2i", 0.1967, 0.0991, 0.5475], ["O", "2i", 0.2352, 0.7256, 0.7711], ["O", "2i", 0.2864, 0.31, 0.7292], ["O", "2i", 0.3066, 0.9336, 0.9555], ["O", "2i", 0.4017, 0.0904, 0.3211], ["O", "2i", 0.4158, 0.3338, 0.4295], ["O", "2i", 0.4618, 0.6495, 0.1215]], "relaxed_in": "r²SCAN+U (U = 2.5 eV on Fe)", "starting_structure": "a calculated one from the Materials Project"}, "values": {"is_altermagnet": false, "largest_spin_moment_within_a_sphere_μB": 3.5}, "ground_state": {"method": "r²SCAN+U", "program": "dft", "energy_above_hull_meV_per_atom": 0, "magnetic_order": "antiferromagnetic"}, "notes_on_the_results": {"notes": ["In the calculated order, spins are opposed in all of the Fe–Fe pairs at 5.37 Å and in all at 5.47 Å. The real crystal's pattern can be another.", "It isn't an altermagnet, since an inversion takes one spin's atoms to the other's, which makes the two spins' bands the same at every k-point. None of the orders that were searched is one."]}}